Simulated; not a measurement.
{"formula": "RbCdScS3", "space_group": "P2_1/m", "property": "orbital make-up of the electronic states", "method": {"name": "r²SCAN+rVV10, with Löwdin's projections of the states", "program": "our DFT code", "known_error": "In our tests on 61 crystals, our DFT code and VASP agreed within 0.05 eV on a centre and 1 point on a share nine times in ten, but another choice of orbitals often changes a share by 10 to 60% of itself, and typically moves a centre by 0.1 eV, or by 0.3 for an early metal's d and 0.7 for a metal's p."}, "notes": ["Our DFT code projects the states on free atoms' orbitals, made orthogonal by Löwdin's method, and our own script averages over energy, so counts and shares are approximate.", "A shell's centre is the mean energy of the middle 80% of its filled states, over all its element's atoms, and its marks are the means around their 10% and 90% points. Its count includes its share of the bonds, so a formally empty shell has one too.", "In our tests against measurement (in arXiv:1505.05245 and arXiv:2007.11150), r²SCAN put the d states of Zn and Cd 1.6 to 3.2 eV too high.", "Energies are from the valence-band top, and states are counted down to −17 eV. A shell may have gaps between its marks, so its centre is a mean and needn't be a level. Weight in a distant band can pull a mark far out, and the centre too.", "The shares of the highest filled and the lowest empty state are means over any states that are degenerate with them. Those within 0.3 eV can differ, since a flatter band nearby can outweigh that state.", "The rest of the states lies in shells that aren't named, such as most elements' outer s, or in no orbital, as between the atoms. Most metals' empty p shells aren't projected on, so their neighbours' counts and shares take in part of that weight.", "The d shell of Sc is wide enough to take in part of the neighbours' states, so its weight in the filled states can be too high.", "These states are calculated without spin–orbit coupling, which would split Rb 4p.", "The remaining notes are on the crystal's structure and ground state.", "The gap in r²SCAN+rVV10 is typically 20 to 30% too narrow, by our tests."], "structure": {"cell": {"a": 8.489, "b": 3.941, "c": 9.779, "beta": 109.79}, "sites": [["Rb", "2e", 0.23, 0.25, 0.2493], ["Cd", "2e", 0.0862, 0.25, 0.6182], ["Sc", "2e", 0.6677, 0.25, 0.123], ["S", "2e", 0.124, 0.25, 0.8783], ["S", "2e", 0.5238, 0.25, 0.8562], ["S", "2e", 0.7665, 0.25, 0.446]], "relaxed_in": "r²SCAN+rVV10", "starting_structure": "a calculated one from the Alexandria database"}, "values": {"filled_shells": {"Rb 4p": {"electrons_per_atom": 6.0, "centre_eV": -10.19, "lower_mark_eV": -10.5, "upper_mark_eV": -10.1}, "Cd 4d": {"electrons_per_atom": 10.0, "centre_eV": -7.97, "lower_mark_eV": -8.4, "upper_mark_eV": -7.5}, "Sc 3d": {"electrons_per_atom": 1.6, "centre_eV": null, "lower_mark_eV": null, "upper_mark_eV": -1.0}, "S 3p": {"electrons_per_atom": 5.0, "centre_eV": -1.75, "lower_mark_eV": -3.5, "upper_mark_eV": -0.6}}, "shares_within_0.3_eV_of_the_valence_band_top_percent": {"S 3p": 93, "Sc 3d": 2, "Cd 4d": 2, "the rest": 2}, "shares_within_0.3_eV_of_the_conduction_band_bottom_percent": {"Sc 3d": 79, "S 3p": 8, "the rest": 12}, "shares_of_the_highest_filled_state_percent": {"S 3p": 96, "Cd 4d": 1, "Sc 3d": 1, "the rest": 2}, "shares_of_the_lowest_empty_state_percent": {"Sc 3d": 78, "S 3p": 7, "the rest": 15}}, "ground_state": {"method": "r²SCAN+rVV10", "program": "our DFT code", "energy_above_hull_meV_per_atom": 72, "magnetic_order": "none"}, "notes_on_the_results": {"notes": ["Part of Sc 3d lies far down, among the s bands, which pull its lower mark down to −8.6 eV, and can pull its centre too, which comes out at −2.25 eV, so neither is given as a value.", "The highest energy at which Rb 4p holds most of the states is −9.99 eV, and the next band begins 1.55 eV above that."]}, "run_times": {"this_property": ["Our DFT code, r²SCAN+rVV10 single point with density of states (12 atoms, 84 k-points, 588-point k-mesh for the density of states): 39 s on 16 vCPUs (Intel Xeon)."]}}